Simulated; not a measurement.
{"material": "amorphous Si₂₁Sb₁₇Te₆₂", "family": "selector and phase-change alloys", "design": {"base": "Te", "second": "Si", "second_percent": 21, "third": "Sb", "third_percent": 17, "fourth": null, "fourth_percent": 0}, "nominal_atomic_percent": {"Sb": 17.0, "Si": 21.0, "Te": 62.0}, "method": "One cell of this glass, which learned potentials quenched from the melt and DFT then relaxed. One cell's values scatter about the glass's. The melts were cooled under a load, which was chosen to bring six trial glasses near their measured densities. So fast a quench leaves more disorder than a real glass has, and the composition may really crystallise or unmix. VASP then calculated the cells in r²SCAN+rVV10 at one k-point, without spin. A cell counts as relaxed if no force is over 0.15 eV/Å. A learned potential proposes how the ions follow a strain or a field, and directions in which it slides are pinned. That can leave one cell's modulus a fifth too high. The moduli are Voigt's averages, an upper bound. Neighbours are counted within 0.4 Å of the sum of their covalent radii but not across four-membered rings, and their means are over the atoms. The mean bond length averages each kind of bond's median. The formation energy is from the elements' crystals and molecules, whose runs had their own cutoff and k-meshes, with no correction. The electrons' responses are plain r²SCAN's. The spectrum is of independent electrons on a finer mesh, with the empty bands raised by HSE06's shift. Tauc's line is fitted where α is 100,000 to 400,000 per cm. The index is at 1550 nm, from that spectrum alone. The index leaves out the defects' absorption, below the Tauc gap or under 0.25 eV in r²SCAN. A nearly gapless cell's index can be a fifth from the others'.", "check_against_measurements": {"summary": "Against measurements on chalcogenide films and glasses, this method's mean error, and its root-mean-square error in a change, were: density 3% low and 4% (32 cases, and 1 with no value); Young's modulus 14% low and 20% (32 cases); index 7% high and 11% (18 cases); dielectric constant κ 4% high and 24% (8 cases, and 2 with no value); Tauc gap 22% low and 29% (27 cases). Over amorphous materials of all sorts, they were 1% high and 2% for 50 bond lengths, and 1% high and 13% for 53 coordination numbers. Between like materials the Tauc gap did no better than predicting no change. There were too few cases to judge dielectric constant κ. No formation energy or thermal conductivity was compared.", "properties": {"density": {"bar": "met", "least_change_taken_as_resolved": "10%"}, "Young's modulus": {"bar": "missed, with an error in a change of 20%, against a bar of 13% and 44% for predicting no change", "least_change_taken_as_resolved": "22%"}, "refractive index": {"bar": "missed, with an error in a change of 11%, against a bar of 3.5% and 22% for predicting no change", "least_change_taken_as_resolved": "13%"}, "mean bond length": {"bar": "missed, with an error in a change of 2.7% among films, against a bar of 2% and 22% for predicting no change", "least_change_taken_as_resolved": "4%"}, "mean coordination number": {"bar": "missed, with an error in a change of 13% (15% among films), against a bar of 10% and 69% for predicting no change", "least_change_taken_as_resolved": "17%"}}, "failed": {"Tauc gap, between like materials": "an error in a change of 29%, against a bar of 9% and 24% for predicting no change"}}, "atoms_in_the_cell": {"Sb": 16, "Si": 21, "Te": 61}, "density_g_per_cm3": 4.964, "youngs_modulus_gpa": 17.142, "mean_coordination": 2.612, "mean_bond_length_angstrom": 2.653, "formation_energy_ev_per_atom": 0.022, "static_dielectric_constant": 17.703, "refractive_index": 3.568, "tauc_gap_ev": 1.006, "bulk_modulus_gpa": 13.377, "shear_modulus_gpa": 6.663, "electronic_dielectric_constant": 11.128, "hse06_gap_between_levels_at_gamma_ev": 1.156, "failures": [], "structure_from_the_learned_potential": {"cubic_cell_side_angstrom": 14.949, "positions_angstrom": {"Sb": [[9.808, 6.295, 14.748], [6.589, 6.464, 6.179], [6.233, 14.174, 4.653], [8.895, 13.877, 11.684], [4.501, 13.611, 13.44], [8.436, 8.741, 12.302], [3.843, 3.621, 5.776], [11.542, 0.284, 0.239], [13.791, 5.857, 9.49], [5.048, 9.102, 10.345], [7.94, 11.263, 2.301], [0.421, 1.081, 2.016], [4.167, 9.81, 0.842], [13.121, 7.809, 1.394], [8.068, 14.641, 8.579], [14.35, 10.072, 8.167]], "Si": [[10.754, 11.54, 14.656], [12.914, 14.356, 7.414], [4.11, 6.25, 2.5], [5.925, 1.213, 11.109], [10.96, 7.941, 7.38], [3.895, 0.832, 2.274], [1.799, 6.054, 3.015], [9.296, 6.614, 8.353], [1.68, 9.659, 1.593], [4.737, 8.461, 3.052], [14.427, 14.206, 9.25], [12.477, 1.276, 4.194], [2.644, 12.533, 10.094], [11.442, 3.997, 1.774], [3.711, 13.817, 1.018], [2.322, 1.285, 10.665], [1.543, 8.064, 11.328], [0.43, 2.615, 10.655], [1.35, 8.266, 3.44], [10.509, 11.696, 8.364], [6.174, 6.519, 14.067]], "Te": [[0.363, 11.585, 2.607], [13.562, 0.873, 10.995], [3.823, 6.225, 14.926], [14.834, 9.837, 14.697], [1.33, 4.639, 5.023], [11.869, 4.356, 14.271], [2.625, 5.766, 11.597], [13.146, 6.782, 6.894], [11.066, 9.474, 9.419], [13.963, 1.667, 14.591], [10.974, 0.947, 7.911], [10.576, 6.258, 2.584], [2.643, 2.567, 0.954], [6.853, 1.267, 6.52], [7.078, 8.917, 3.901], [1.988, 14.729, 12.671], [10.328, 9.104, 5.344], [5.489, 14.007, 9.889], [13.862, 8.768, 3.973], [0.179, 5.718, 1.079], [5.485, 4.415, 3.568], [12.75, 12.905, 14.004], [6.847, 10.925, 11.537], [12.554, 14.218, 2.672], [7.443, 8.319, 8.21], [6.411, 0.862, 2.378], [0.345, 3.732, 8.413], [8.879, 13.237, 4.0], [10.774, 10.52, 2.018], [3.19, 9.031, 4.972], [9.783, 1.551, 12.165], [6.132, 0.922, 13.608], [8.647, 4.647, 6.968], [4.404, 5.686, 7.699], [7.385, 8.572, 14.936], [1.914, 14.802, 8.574], [7.588, 4.538, 14.731], [9.707, 2.276, 2.096], [4.586, 12.037, 2.564], [11.286, 12.971, 10.434], [5.947, 6.583, 11.517], [8.146, 11.962, 7.627], [10.214, 1.628, 5.167], [4.218, 2.868, 10.326], [11.618, 4.034, 9.812], [13.432, 3.448, 3.281], [1.401, 8.107, 8.829], [1.085, 11.661, 6.51], [14.265, 8.133, 12.463], [7.923, 2.589, 10.365], [1.196, 13.444, 0.678], [12.134, 12.15, 6.429], [14.909, 11.919, 10.369], [10.0, 6.052, 10.749], [3.449, 11.362, 7.895], [10.988, 9.699, 13.0], [14.358, 0.603, 5.737], [8.705, 12.991, 14.473], [2.973, 0.418, 4.508], [2.991, 9.953, 12.178], [0.393, 4.285, 12.526]]}}, "structure_relaxed_by_dft": {"cubic_cell_side_angstrom": 15.115, "positions_angstrom": {"Sb": [[9.9, 6.272, 14.862], [6.706, 6.629, 6.235], [6.314, 14.37, 4.7], [9.016, 13.953, 11.754], [4.419, 13.724, 13.445], [8.533, 8.816, 12.439], [3.924, 3.759, 5.794], [11.79, 0.268, 0.313], [13.905, 5.931, 9.618], [5.079, 9.106, 10.537], [7.989, 11.429, 2.29], [0.517, 1.16, 2.128], [4.257, 9.989, 0.818], [13.347, 7.832, 1.434], [8.201, 14.768, 8.668], [14.486, 10.167, 8.306]], "Si": [[10.835, 11.678, 14.829], [13.067, 14.453, 7.544], [4.192, 6.435, 2.526], [5.979, 1.183, 11.17], [11.089, 8.052, 7.493], [3.933, 0.824, 2.204], [1.871, 6.22, 3.025], [9.441, 6.666, 8.406], [1.735, 9.788, 1.548], [4.818, 8.648, 3.042], [14.621, 14.344, 9.362], [12.625, 1.283, 4.299], [2.697, 12.724, 10.12], [11.533, 3.988, 1.898], [3.73, 13.988, 0.891], [2.333, 1.335, 10.728], [1.508, 8.126, 11.502], [0.432, 2.668, 10.67], [1.395, 8.439, 3.433], [10.678, 11.793, 8.573], [6.222, 6.581, 14.261]], "Te": [[0.517, 11.766, 2.59], [13.708, 0.943, 10.997], [3.876, 6.326, 0.009], [14.96, 9.954, 14.888], [1.419, 4.806, 5.028], [11.96, 4.285, 14.534], [2.584, 5.823, 11.81], [13.338, 6.983, 7.035], [11.175, 9.527, 9.581], [14.12, 1.74, 14.805], [11.134, 0.904, 8.021], [10.598, 6.283, 2.549], [2.666, 2.572, 0.903], [7.023, 1.258, 6.592], [7.149, 9.077, 3.918], [1.95, 15.026, 12.779], [10.486, 9.271, 5.487], [5.533, 14.204, 9.847], [14.059, 8.848, 3.974], [0.239, 5.797, 1.122], [5.548, 4.595, 3.614], [12.858, 12.99, 14.154], [6.882, 10.982, 11.706], [12.82, 14.406, 2.747], [7.546, 8.369, 8.379], [6.418, 1.046, 2.534], [0.425, 3.911, 8.49], [8.907, 13.397, 4.034], [10.835, 10.836, 2.095], [3.251, 9.229, 4.96], [9.783, 1.481, 12.414], [6.172, 0.783, 13.662], [8.786, 4.768, 6.912], [4.524, 5.754, 7.729], [7.48, 8.623, 15.082], [1.937, 14.946, 8.656], [7.621, 4.562, 14.843], [9.863, 2.174, 2.243], [4.587, 12.244, 2.507], [11.461, 12.974, 10.729], [6.014, 6.616, 11.709], [8.31, 12.061, 7.79], [10.308, 1.525, 5.227], [4.267, 2.895, 10.503], [11.754, 4.07, 9.809], [13.538, 3.495, 3.414], [1.37, 8.172, 8.996], [1.008, 11.734, 6.571], [14.411, 8.198, 12.679], [8.039, 2.547, 10.514], [1.171, 13.665, 0.634], [12.297, 12.223, 6.588], [0.04, 12.065, 10.5], [10.104, 6.047, 10.803], [3.39, 11.457, 7.936], [11.077, 9.697, 13.297], [14.483, 0.642, 5.916], [8.784, 13.109, 14.554], [2.736, 0.314, 4.288], [2.99, 9.978, 12.339], [0.375, 4.286, 12.612]]}}, "run_times": ["melt and quench on a learned NEP in LAMMPS, and an anneal on PET-MAD-S 1.6, 6 runs (98 to 105 atoms): 900 to 1,447 s each on 4 vCPUs (AMD EPYC).", "r²SCAN+rVV10 relaxation in VASP, 6 runs (98 to 105 atoms): 490 to 1,465 s each on 16 vCPUs (AMD EPYC, Intel Xeon).", "r²SCAN response to a field in VASP, 4 runs (98 to 105 atoms): 916 to 3,485 s each on 16 vCPUs (AMD EPYC, Intel Xeon).", "r²SCAN+rVV10 force constants in VASP, 4 runs (98 to 105 atoms): 399 to 815 s each on 16 vCPUs (AMD EPYC).", "r²SCAN+rVV10 elastic constants in VASP, 6 runs (98 to 105 atoms): 664 to 1,486 s each on 16 vCPUs (AMD EPYC, Intel Xeon).", "HSE06 levels in VASP, 4 runs (98 to 105 atoms): 164 to 279 s each on 16 vCPUs (AMD EPYC, Intel Xeon).", "r²SCAN optical spectrum in VASP, 4 runs (98 to 105 atoms): 438 to 724 s each on 16 vCPUs (AMD EPYC, Intel Xeon)."]}